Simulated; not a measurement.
{"formula": "YMg3Cu2", "space_group": "P6_3/mmc", "property": "Bader charges", "method": {"name": "r²SCAN, with Bader's analysis of the density", "program": "our DFT code", "known_error": "In our tests on over 100 crystals, our DFT code's and VASP's mean charges of an element differed by 0.01 e in the median, and by about 0.3 e at most, in perchlorates, where our DFT code's match a calculation with all the electrons."}, "notes": ["Sites are numbered by element in the order of the structure's list, and are given only where an element's atoms differ by 0.05 e or more.", "A Bader charge is not an oxidation state: in a salt it's usually smaller, and in an alloy it also counts how the atoms share the space.", "Our own script averages the atoms' charges, and gives any maximum of the density on a bond between two like atoms of a non-metal or metalloid to those atoms.", "Electrons between the atoms, as in an electride, count as an atom's unless the density has a maximum there."], "values": {"mean_charges_e": {"Y": 1.5, "Mg": 1.3, "Cu": -2.7}, "charges_of_unlike_sites_e": {"Mg1": 1.22, "Mg2": 1.34}, "mean_basin_volumes_Å3": {"Y": 17.9, "Mg": 8.4, "Cu": 36.7}}, "structure": {"cell": {"a": 4.598, "c": 12.744}, "sites": [["Y", "2b", 0, 0, 0.25], ["Mg", "2a", 0, 0, 0], ["Mg", "4f", "1/3", "2/3", 0.088], ["Cu", "4f", "1/3", "2/3", 0.6378]], "relaxed_in": "r²SCAN", "starting_structure": "a calculated one from the Alexandria database"}, "ground_state": {"method": "r²SCAN", "program": "our DFT code", "energy_above_hull_meV_per_atom": 74, "magnetic_order": "none"}, "run_times": {"this_property": ["Our DFT code, r²SCAN single point with Bader charges (12 atoms, 484 k-points): 60 s on 4 vCPUs (Intel Xeon)."]}}